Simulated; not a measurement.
{"subject": "a clean grain boundary", "material": "Al (fcc)", "boundary": "Σ59 (7-13)[11-2] symmetric tilt boundary", "method": "Plane-wave PAW DFT in our DFT code, at 0 K, without vibrations or spin–orbit coupling. The cell is a periodic bicrystal of 52 atoms, with two equivalent boundaries about 14 Å apart. r²SCAN relaxed its atoms (to 0.01 eV/Å, from a shaken start in place of the program's test for saddles) and its third vector, with the other two held at r²SCAN's bulk lattice. The boundary's energy is the bicrystal's excess over the perfect crystal, on the same k-points in the plane. The work of separation is the energy to part one boundary into two faces in the same repeat, so it has no plastic work and no larger reconstruction. The faces are as the cut leaves them, and may keep part of the boundary. r²SCAN relaxed the faces on a coarser mesh, and their energy is on the bicrystal's. The values in PBEsol and RPBE are single points on r²SCAN's structures, scaled evenly to each method's own bulk volume. The bicrystal's mesh has 140 k-points, a Gaussian smearing of 0.15 eV is extrapolated to none, and the smooth cutoff's middle is 450 eV in r²SCAN, 450 eV in PBEsol and 450 eV in RPBE. The search for lower electronic states was on for these energies.", "search": "Potentials only proposed the structures. 1,619 trials, many with annealing, varied the grains' slide and the boundary's number of atoms, in repeats of up to 2 coincidence cells. Most ran on the learned potential NEP89, and the learned potential PET-MAD ranked the best. The first two searches, which were independent, ended on the same energy. r²SCAN relaxed 6 candidates, and this is the lowest that ended soundly, or the simplest within 0.003 J/m² plus 0.7% of it. The cut is the weakest that the potential found among 27 flat and wavy ones.", "lab_check": "This sort missed its lab check, of clean boundaries in metals. The median of three of our higher-energy boundaries stood for a polycrystal. The energies were measured hot, and ours are at 0 K. Works of separation are unchecked.", "our_tests": "These are of samples from all our crystals. Of 62 boundaries searched again, about three times as long and from other seeds, 4 fell by 3 to 5% in energy and no other by over 1%. In 30, grains 1.7 times as thick changed the energy by 1.3% on average (at most 6.5%), and the excess volume by 0.03 Å (10% of its mean). Relaxing 13 again, with no symmetry and the program's own tolerances and test for saddles, left 12 within 0.5%, while one grain of the other transformed. On six, VASP's r²SCAN was within 3% of our DFT code's in the work of separation, and in the energy within 4%, or 0.003 J/m² for a twin of 0.02.", "geometry": {"relation": "The upper grain is the lower one turned by 180° about the boundary's normal.", "disorientation_deg": 46.0, "lower_grain's_directions": {"x": "[11-2]", "y": "[-1 17 8]"}, "r²SCAN_lattice_constants_A": [3.995, 3.995, 3.995], "in_series": ["symmetric tilt about [11-2], at 85.1° (the tilt angle, which is 0° on (1-10))"]}, "boundary_energy_J_m2": {"r²SCAN": 0.649, "PBEsol": 0.556, "RPBE": 0.488}, "work_of_separation_J_m2": {"r²SCAN": 1.67, "PBEsol": 1.82, "RPBE": 1.38}, "agreement": "The methods agree on the sign of the boundary's energy, and span 25% of r²SCAN's value. The methods agree on the sign of the work of separation, and span 26% of r²SCAN's value.", "r²SCAN_form": {"about": "A bond joins atoms within 3.41 Å. An atom is disturbed if its nearest shells, of twelve or more atoms, lie, as a root mean square, over a tenth of the shortest bond from their places in either grain. A hole's radius is the distance from its middle to the nearest nucleus. Counts are for one boundary.", "excess_volume_A3_per_A2": 0.48, "repeat_in_coincidence_cells": 1, "repeat's_area_A2": 30.6, "the_boundary's_plane_is": "a mirror", "disturbed_atoms_per_nm2": 26.1, "net_bonds_missing_per_nm2": 13.1, "bonds_cut_in_separation_per_nm2": 42.4, "shortest_distances_A": {"bicrystal": {"Al–Al": 2.52}, "bulk": {"Al–Al": 2.82}}, "roomiest_hole's_radius_A": {"bicrystal": 2.41, "bulk": 2.0}}, "r²SCAN_sites": {"about": "The 8 most disturbed of the boundary's unlike sites, and then the bulk's.", "columns": ["element", "height_over_the_boundary_A", "in_each_repeat", "bonds", "shortest_bond_A", "mean_bond_A", "voronoi_volume_A3"], "rows": [["Al", 0.0, 1, 13, 2.93, 3.05, 19.8], ["Al", 0.0, 1, 11, 2.78, 2.85, 17.3], ["Al", 1.26, 2, 10, 2.52, 2.77, 16.4], ["Al", 1.39, 2, 11, 2.75, 2.87, 17.7], ["Al", 2.04, 2, 11, 2.73, 2.83, 17.1], ["Al", 2.5, 2, 12, 2.74, 2.87, 16.6], ["Al", 3.1, 2, 12, 2.67, 2.85, 16.1], ["Al", 3.65, 2, 12, 2.67, 2.84, 16.0], ["Al", "bulk", null, 12, 2.82, 2.82, 15.9]]}, "r²SCAN_other_forms": [{"repeat_in_coincidence_cells": 2, "boundary_energy_J_m2": 0.691, "excess_volume_A3_per_A2": 0.42}, {"repeat_in_coincidence_cells": 1, "boundary_energy_J_m2": 0.697, "excess_volume_A3_per_A2": 0.47}], "r²SCAN_structure": {"about": "The relaxed bicrystal, in Cartesian Å. One boundary lies at z = 14.00, and the other at about 0.", "cell": [[4.892, 0.0, 0.0], [0.815, 6.263, 0.0], [0.0, 0.0, 28.004]], "atoms": ["Al 4.98 1.33 0.00", "Al 1.68 4.78 0.00", "Al 4.10 3.88 1.26", "Al 2.52 0.36 1.39", "Al 1.63 2.89 2.04", "Al 0.86 5.69 2.50", "Al 4.08 1.95 3.10", "Al 3.24 4.71 3.65", "Al 1.64 1.05 4.14", "Al 0.81 3.72 4.62", "Al 4.09 0.09 5.18", "Al 3.27 2.76 5.69", "Al 2.44 5.40 6.24", "Al 0.82 1.82 6.73", "Al 4.89 4.45 7.27", "Al 3.27 0.86 7.76", "Al 2.44 3.50 8.32", "Al 1.62 6.18 8.82", "Al 4.89 2.54 9.38", "Al 4.07 5.21 9.87", "Al 2.46 1.55 10.35", "Al 1.63 4.31 10.90", "Al 4.85 0.58 11.51", "Al 4.08 3.38 11.97", "Al 3.19 5.90 12.61", "Al 1.61 2.38 12.74", "Al 0.73 4.93 14.00", "Al 4.02 1.49 14.00", "Al 1.61 2.38 15.26", "Al 3.19 5.90 15.39", "Al 4.08 3.38 16.04", "Al 4.85 0.58 16.50", "Al 1.63 4.31 17.10", "Al 2.46 1.55 17.65", "Al 4.07 5.21 18.14", "Al 4.89 2.54 18.62", "Al 1.62 6.18 19.19", "Al 2.44 3.50 19.69", "Al 3.27 0.86 20.24", "Al 4.89 4.45 20.73", "Al 0.82 1.82 21.28", "Al 2.44 5.40 21.77", "Al 3.27 2.76 22.32", "Al 4.09 0.09 22.82", "Al 0.81 3.72 23.39", "Al 1.64 1.05 23.87", "Al 3.24 4.71 24.36", "Al 4.08 1.95 24.90", "Al 0.86 5.69 25.51", "Al 1.63 2.89 25.97", "Al 2.52 0.36 26.62", "Al 4.10 3.88 26.75"]}, "run_times": ["search for the boundary's low forms, on the learned potential NEP89 (in LAMMPS) and the learned potential PET-MAD, 2 runs: 364 to 370 s each on 16 vCPUs (AMD EPYC).", "r²SCAN relaxation of the bulk, in our DFT code (1 atoms): 8 s on 16 vCPUs (AMD EPYC).", "r²SCAN relaxation of one form of the boundary, with single points of it and of the perfect crystal, in our DFT code, 6 runs (52 to 110 atoms): 86 to 643 s each on 16 vCPUs (AMD EPYC, Intel Xeon).", "r²SCAN single points of the bicrystal and the perfect crystal, in our DFT code, 2 runs (52 atoms): 132 to 232 s each on 16 vCPUs (AMD EPYC, Intel Xeon).", "search for the weakest cut, on the learned potential PET-MAD (52 atoms): 70 s on 16 vCPUs (Intel Xeon).", "r²SCAN relaxation and single point of the cleaved cell, in our DFT code (52 atoms): 200 s on 16 vCPUs (AMD EPYC).", "PBEsol relaxation of the bulk, in our DFT code (1 atoms): 8 s on 16 vCPUs (AMD EPYC).", "PBEsol single points of the bicrystal and the perfect crystal, in our DFT code (52 atoms): 98 s on 16 vCPUs (AMD EPYC).", "PBEsol single point of the cleaved cell, in our DFT code (52 atoms): 114 s on 16 vCPUs (AMD EPYC).", "RPBE relaxation of the bulk, in our DFT code (1 atoms): 9 s on 16 vCPUs (AMD EPYC).", "RPBE single points of the bicrystal and the perfect crystal, in our DFT code (27 atoms): 122 s on 16 vCPUs (Intel Xeon).", "RPBE single point of the cleaved cell, in our DFT code (52 atoms): 140 s on 16 vCPUs (AMD EPYC).", "r²SCAN single points of the bicrystal and the perfect crystal, in our DFT code (106 atoms): 108 s on 32 vCPUs (Intel Xeon)."]}